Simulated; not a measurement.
{"defect": "a dangling bond on Si, backed by three O", "passivant": "Br", "place": "3.2 Å into the amorphous SiO₂ from interface 2, strained Si₀.₅Ge₀.₅(001) under SiO₂", "stack": "SiO₂ on strained Si₀.₅Ge₀.₅(001)", "series": ["one dangling bond's passivants (at H113, a dangling bond on Si, backed by three O) in a stack of SiO₂ on strained Si₀.₅Ge₀.₅(001), by the passivant", "Br on the dangling bonds in a stack of SiO₂ on strained Si₀.₅Ge₀.₅(001)", "Br, at the dangling bond that H113 leaves in a stack of SiO₂ on Si(001) (model 3), and in stacks of the same bonding, by the channel's share of Ge"], "model": "The clean cell has 208 atoms and is 10.9 × 10.9 Å in the plane. It repeats 18 Å of Si₀.₅Ge₀.₅ and 12 Å of amorphous SiO₂, with no vacuum. In the plane the Si₀.₅Ge₀.₅ has r²SCAN's lattice constant of Si (a = 5.444 Å). The alloy is ordered, but its atoms that bond to the film's anions are all Si, and so are those that bear H. Its band edges are those of a 16-atom cell, which in r²SCAN lay within 0.06 eV (about 10% of the gap) of the mean of six random 64-atom ones. The film is one small, fully bonded network of about 2.2 g/cm³, which stands in for the glass. The channel's atoms with one, two and three bonds to O number 2, 5 and 2 at interface 1, and 2, 5 and 0 at interface 2. The cell has the bonds of a model of SiO₂ on Si(001). That is one of 48 networks that were annealed by switching bonds under a model of springs, with six H atoms on chosen sorts of site. The learned potential PET-MAD relaxed the lowest, and r²SCAN chose among eight for a low energy, a clean gap, a small field in the channel and a usual density. The cell was aged until 47 anneals and pushes with PET-MAD proposed nothing that r²SCAN put 0.01 eV lower. r²SCAN then relaxed its atoms and its period. A real interface has many local structures, and this is only one. The disorder of so small a cell leaves a built-in field of about 0.5 V/nm in the film, in HSE06, which shifts its levels with depth.", "method": "Plane-wave PAW DFT in our DFT code, with waves that fade out about a cutoff of 510 eV and end at 561, the one k-point (¼, ¼, ¼) and 0.01 eV of Gaussian smearing. The meta-GGA r²SCAN and the screened hybrid HSE06 each relaxed all the atoms, at a fixed lattice. The learned potential PET-MAD, which knows no charge, relaxed 22 starts of the bare defect and 38 with the passivant, and proposed their forms. Rough neutral single points, and then the relaxed states' orbitals, suggested which charges could be stable with the Fermi level between about -1.6 and 2.5 eV on HSE06's scale below. No charge past ±4 was tried, nor past ±2 in a cell that differs from the clean one only by an O atom or an added H. r²SCAN relaxed the likeliest forms, and any that were built by rule, with the charge +1, 0 or −1 when bare and 0 with the passivant. In each charge that the passivated one held, it also relaxed any new form among the lowest two that another learned potential found from those forms and 32 or more distortions. For the passivated defect that search had two rounds, whose starts and forms are counted together, repeats included. The second had more and other distortions, and handed up to twice as many forms to r²SCAN. HSE06 relaxed the lowest of them, and further starts. Each charge's lowest state was then solved again with a free spin and a search for lower electronic states. A charge counts only if it stays at the defect, and its periodic images are removed by this study's own solution of Komsa and Pasquarello's model for layered dielectrics. The single points are only of the charges that HSE06 holds. So small a cell can't show a shallow level. A layer's band edges are calculated apart, in the same functional on a k-mesh, and lined up by the potential at its inner atoms. They are the bulk material's, and lack a thin layer's confinement, though a monolayer's are those of the lone sheet. A crystal's have r²SCAN's shift from spin–orbit coupling, which nothing else has, and a glass's lie in the tails of its bands. No energy has vibrations or temperature.", "known_errors": "Against 10 measured activation energies of H₂'s reaction with dangling bonds and of the H's loss, with zero-point terms, HSE06 was 0.35 eV off on average (16% of their size). That missed our marks, but beat predicting no change between like cases. The others' mean misses were: HISS 0.36 eV (17%), r²SCAN 0.39 eV (18%). At the Si and Ge of a channel, its barriers counted from H₂ in the gas were on average 0.33 eV too low (21%), and its energies to free an H atom 0.48 eV too high (18%). Some of the measured barriers count from H₂ dissolved in the oxide, which could move that first error by 0.1 eV (6%) either way. Those are all in Si, SiGe, SiC or SiO₂, and no other material's, passivant's or step's energy was checked. r²SCAN's anharmonic X–H stretches were on average 2.6% from 12 measured ones, some of them on free surfaces. That failed our check, as it did no better between like cases than predicting no change. Against 10 measured levels of dangling bonds at Si and SiC under SiO₂, HSE06 was 0.58 eV off on average (28% of the gap). That failed our check, as it did no better between like cases than predicting no change. On Si its +1/0 levels were on average 0.31 eV too low (28%), and its 0/−1 levels 0.13 eV too high (12%). On SiC those of a C adatom over a second-layer C, which may not be the measured centre, were 2.01 eV too high (62%). Against 46 measured levels of main-group defects in bulk crystals, placed in the middle of such stacks' channels, HSE06 gave a value for 43, and was 0.13 eV off on average (7% of the gap). That missed our marks, but beat predicting no change between like cases. Against 24 measured levels of transition metals placed likewise, HSE06 was 0.18 eV off on average (13% of the gap). That passed our check. Against 9 measured levels in insulators, which are less surely assigned, HSE06 gave a value for 7, and was 0.54 eV off on average (8% of the insulator's calculated gap), mostly too low. That missed our marks, but beat predicting no change between like cases. Against 36 measured valence offsets at insulators, HSE06 was 0.73 eV off on average (36% of their size), mostly too low. That missed our marks, but beat predicting no change between like cases. HSE06's isotropic hyperfine couplings were a median of 22% from 9 measured ones. That missed our marks, but beat predicting no change between like cases. This stack's HSE06 barrier for electrons from Si₀.₅Ge₀.₅ into amorphous SiO₂, as a mean over its interfaces, is 0.70 eV (23%) under one laboratory's measurement. A 4×4 k-mesh moved r²SCAN's formation energies of seven defects by up to 0.03 eV (about 1%) in a stack on Si that is 12 Å wide, and a Si vacancy's by 0.18 eV (about 5%) in one of 11 Å. The search for forms had one round unless the method says two, and it can miss a lower one, above all in a glass. After one round, a harder search put some charge over 0.1 eV lower in r²SCAN in 18 of 70 random defects, by 0.55 eV on average (19% of those formation energies) and up to 1.3. After two, a third round did so in 8 of 50 others, by 0.47 eV on average (23% of those formation energies) and up to 1.0. A state with fewer than two unpaired electrons had our DFT code's light search for lower electronic states, and its standard one lowered none of 180 such states. In 139 defects, VASP's r²SCAN levels on the same structures differed by 0.02 eV on average (0.8% of the first layer's HSE06 gap). In 73 cases drawn at random, a wider search from another seed found a passivated form over 0.1 eV lower in r²SCAN for 21, by up to 3.44 eV (74% of its binding energy). In 69 cases, VASP's r²SCAN binding energy on the same structures differed by 0.03 eV on average (0.5%).", "notes": ["The stack was built round an H atom at this site, so a larger passivant may have less room than one that was there as the insulator grew.", "In each charge the search preferred forms in which the passivant stays as a cap on that atom. One with other bonds can be lower.", "Bare: The defect may have further levels in its own layer's wider gap, since a charge whose orbital lies in the bands of Si₀.₅Ge₀.₅ can't be kept on it here.", "Bare: At a level outside the gap of Si₀.₅Ge₀.₅, one of the two charges would in time give its carrier to those bands. It stays at the defect here, since this thin cell's gap is wider or its own atoms hold it.", "With the passivant: No other charge was run, as no form had an orbital at the defect that could take one in that range. This cell can't show a shallow level.", "With the passivant: The defect may have further levels in its own layer's wider gap, since a charge whose orbital lies in the bands of Si₀.₅Ge₀.₅ can't be kept on it here.", "With the passivant: In charge 0 it lies 4.3 Å into the amorphous SiO₂ from interface 2, strained Si₀.₅Ge₀.₅(001) under SiO₂."], "conventions": "Edges, levels and orbitals count from each functional's own valence edge of Si₀.₅Ge₀.₅, where that layer comes nearest to the bare defect. A built-in field makes that edge vary with depth, which moves any energy that changes the charge. A binding energy is what it takes to remove the passivant, and a reaction energy is negative where passivation gives energy off. An energy at an edge or at mid-gap has the Fermi level there in Si₀.₅Ge₀.₅, and each defect in its lowest held charge. Atoms keep their numbers in the clean stack, added ones follow those, and z runs across the layers. Each near atom is at its periodic image nearest the defect, so a bond may cross the cell's edge. An IAO charge is an atom's charge in our DFT code's intrinsic atomic orbitals.", "band_edges_eV": {"HSE06": {"Si₀.₅Ge₀.₅": {"valence": 0.0, "conduction": 0.74}, "amorphous SiO₂": {"valence": -4.48, "conduction": 2.99}}, "HISS": {"Si₀.₅Ge₀.₅": {"valence": 0.0, "conduction": 0.98}, "amorphous SiO₂": {"valence": -5.02, "conduction": 3.53}}, "TASK": {"Si₀.₅Ge₀.₅": {"valence": 0.0, "conduction": 0.72}, "amorphous SiO₂": {"valence": -4.24, "conduction": 4.25}}, "r²SCAN": {"Si₀.₅Ge₀.₅": {"valence": 0.0, "conduction": 0.42}, "amorphous SiO₂": {"valence": -3.85, "conduction": 2.51}}, "G₀W₀ from HSE06, in the bulk crystal, on HSE06's scale, with no like correction to the defect's levels": {"known_error": "G₀W₀'s edges aren't shown to be better than the hybrids'. It has no vertex terms or vibrations, its gap of Si is 1.41 eV, or 26% over the 1.12 measured at room temperature, and a start from r²SCAN made seven crystals' gaps 6 to 15% narrower.", "Si₀.₅Ge₀.₅": {"valence": -0.55, "conduction": 0.43}}}, "binding_energy_eV": {"against a free Br atom": {"with both in charge 0": {"HSE06": 4.2, "HISS": 4.23, "r²SCAN": 4.32}, "at the valence edge": {"HSE06": 4.2, "HISS": 4.23, "r²SCAN": 4.32}, "at mid-gap": {"HSE06": 4.2, "HISS": 4.23, "r²SCAN": 4.32}, "at the conduction edge": {"HSE06": 4.2, "HISS": 4.23, "r²SCAN": 4.32}}}, "reaction_energy_at_mid-gap_eV": {"exchanging atoms with Br₂ molecules": {"HSE06": -3.06, "HISS": -3.17, "r²SCAN": -3.17}, "from HBr, giving off 1/2 H₂": {"HSE06": -2.52, "HISS": -2.6, "r²SCAN": -2.64}}, "effect on the gap of Si₀.₅Ge₀.₅": {"bare, it is neutral across the gap; with the passivant, it is neutral across the gap": ["HSE06", "HISS", "r²SCAN"]}, "lowest_held_charges_as_the_Fermi_level_rises_through_that_gap": {"bare": {"HSE06": ["0"], "HISS": ["0"], "TASK": ["0"], "r²SCAN": ["0"]}, "passivated": {"HSE06": ["0"], "HISS": ["0"], "r²SCAN": ["0"]}}, "charge_transition_levels_eV": {"bare": {"+1/0": {"HSE06": -0.44, "HISS": -0.28, "TASK": -0.66, "r²SCAN": -0.76}, "0/−1": {"HSE06": 0.96, "HISS": 1.35, "TASK": 1.12, "r²SCAN": 0.74}}, "passivated": "No deep level was found."}, "agreement_of_the_functionals": {"spread_of_the_binding_energy_at_mid-gap": "0.12 eV, or 3% of HSE06's binding energy", "all_give_the_reaction_with_the_elements_one_sign": true, "all_give_one_effect_on_the_gap": true}, "bare_at_mid-gap_in_HSE06": [{"charge": "0", "net_spin_moment_mu_B": 1, "atoms": [{"atom": "Si112", "bonds_angstrom": {"O195": 1.63, "O199": 1.636, "O151": 1.637}, "bond_angles_degrees": [106.3, 109.7, 111.7], "iao_charge": 1.4, "iao_charge_in_the_clean_stack": 1.59}], "largest_move_of_a_host_atom_angstrom": {"within 5 Å": 1.03, "beyond": 0.07}, "hirshfeld_spins": {"Si112": 0.63}, "hyperfine_couplings_MHz": [{"atom": "Si112", "isotope": "Si-29", "isotropic": -1135.4, "principal_values": [-1249.5, -1078.5, -1078.2]}, {"atom": "O151", "isotope": "O-17", "isotropic": -72.7, "principal_values": [-92.8, -63.1, -62.2]}, {"atom": "O199", "isotope": "O-17", "isotropic": -67.7, "principal_values": [-91.0, -56.7, -55.4]}, {"atom": "O195", "isotope": "O-17", "isotropic": -53.9, "principal_values": [-80.0, -41.4, -40.3]}], "localised_orbitals": [{"eV": -1.24, "spin": "up", "filling": 1.0, "share_on_the_near_atoms": 0.64, "largest_shares": {"Si112": 0.37, "O195": 0.07, "O199": 0.06}}], "included_correction_for_periodic_images_eV": 0.0}], "passivated_in_HSE06": [{"charge": "0", "net_spin_moment_mu_B": 0, "atoms": [{"atom": "Br209", "bonds_angstrom": {"Si112": 2.195}, "iao_charge": -0.25}, {"atom": "Si112", "bonds_angstrom": {"O195": 1.607, "O199": 1.61, "O151": 1.625, "Br209": 2.195}, "bond_angles_degrees": [106.9, 107.5, 109.7, 109.9, 110.4, 112.2], "iao_charge": 1.63, "iao_charge_in_the_clean_stack": 1.59}], "new_bonds_angstrom": {"Si112–Br209": 2.19}, "largest_move_of_a_host_atom_angstrom": {"within 5 Å": 0.27, "beyond": 0.14}, "included_correction_for_periodic_images_eV": 0.0, "near_atoms_angstrom": {"Si112": [-0.44, -0.81, 0.59], "Br209": [0.44, 0.81, -0.59], "O195": [-1.29, -1.72, -0.42], "O199": [-1.39, -0.2, 1.74], "O151": [0.74, -1.74, 1.21], "O143": [2.98, -1.38, -0.06], "Si130": [2.04, -2.51, 0.62], "Si121": [-1.9, -2.19, -1.83], "O145": [-1.71, -1.05, -2.97], "Si129": [-2.35, 0.6, 2.78], "O178": [0.61, 3.38, 1.63], "O162": [-1.75, 3.44, 0.42], "O164": [1.55, -3.61, -0.46], "O202": [2.87, 2.18, 2.01], "O189": [-3.04, 1.89, 2.09], "Si142": [-0.47, 4.31, 0.87], "H115": [-0.55, 3.95, -1.95], "O114": [-1.01, 3.54, -2.69], "O160": [-1.11, -3.44, 3.54]}}], "run_times": ["r²SCAN relaxation in our DFT code, 9 runs (207 to 208 atoms): 57 to 346 s each on 16 vCPUs (AMD EPYC, Intel Xeon).", "search of the defect's forms with the learned potential PET-MAD, 3 runs (207 to 208 atoms): 161 to 403 s each on 16 vCPUs (AMD EPYC).", "r²SCAN single point with a search for lower states in our DFT code, 4 runs (207 to 208 atoms): 107 to 174 s each on 16 vCPUs (AMD EPYC, Intel Xeon).", "r²SCAN rough single points on the proposed forms in our DFT code, 3 runs (207 to 208 atoms): 37 to 120 s each on 16 vCPUs (AMD EPYC, Intel Xeon 6975P-C).", "HSE06 relaxation in our DFT code (208 atoms): 292 s on 16 vCPUs (AMD EPYC).", "HSE06 single point with a search for lower states in our DFT code, 4 runs (207 to 208 atoms): 31 to 37 s each on one H200.", "HSE06 relaxation in our DFT code, 3 runs (207 atoms): 14 to 21 s each on one H200.", "HISS single point with a search for lower states in our DFT code, 3 runs (207 atoms): 53 to 61 s each on one H200.", "HISS single point with a search for lower states in our DFT code, 2 runs (208 atoms): 49 to 64 s each on one H100.", "TASK single point with a search for lower states in our DFT code, 4 runs (207 to 208 atoms): 99 to 246 s each on 16 vCPUs (AMD EPYC, Intel Xeon).", "r²SCAN relaxation in our DFT code (208 atoms): 17 s on one H100.", "relaxations with a learned potential, and not DFT, 2 runs (208 atoms): 7 to 15 s each on one shared H100.", "r²SCAN single point with a search for lower states in our DFT code (208 atoms): 18 s on one H100.", "HSE06 relaxation in our DFT code (208 atoms): 16 s on one H100.", "HSE06 single point with a search for lower states in our DFT code (208 atoms): 35 s on one H100."]}